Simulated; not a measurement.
{"formula": "NiRh2Pt", "space_group": "I-4m2", "property": "magnetocrystalline anisotropy and orbital moments", "method": {"name": "r²SCAN with spin–orbit coupling, in the projected form, by second variation, summed by tetrahedra", "program": "dft", "known_error": "On 20 ferromagnetic metals in our tests, given their measured structures and orders, it had the measured easy direction for 16 and the anisotropy constant within a factor of two for 10, but another order can reverse its sign. r²SCAN has no unique form for spins that can tilt. On 60 random magnets with small cells, in the DFT code but with smearing, older PAW data and coarser k-meshes, the spin–orbit part in its multicollinear form, which we trust less, differed from the projected form's by a median of 21%, and had the other sign for 6. In the projected form, second variation came within 10% of self-consistent runs for 56 of the 58 of those that had both."}, "notes": ["The anisotropy field is 2K/M, the magnetic hardness is √(K/μ₀M²), and the bound on the energy product is for a coercivity as large as that field.", "With so heavy an element, second variation can be a third off a self-consistent result.", "The anisotropy is for 0 K, and includes the dipolar energy. We haven't tested the orbital moments against measurements.", "An element's sites are numbered as they come in the structure.", "The remaining notes are on the crystal's structure and ground state.", "r²SCAN can give a metal moments that are too large, or that the real one lacks, and can choose the wrong order."], "structure": {"cell": {"a": 3.779, "c": 7.54}, "sites": [["Ni", "2a", 0, 0, 0], ["Rh", "2b", 0, 0, 0.5], ["Rh", "2c", 0, 0.5, 0.25], ["Pt", "2d", 0, 0.5, 0.75]], "relaxed_in": "r²SCAN", "starting_structure": "a calculated one from the Alexandria database"}, "values": {"anisotropy_constant_MJ_per_m3": 3.37, "anisotropy_energy_meV_per_magnetic_atom": 1.1, "easy_axis": "c", "direction_is_clear_of_the_k_point_error": true, "anisotropy_field_T": 23, "magnetic_hardness_parameter": 5.52, "bound_on_the_energy_product_kJ_per_m3": 28, "spin_magnetisation_T": 0.37, "orbital_moments_μB": {"spins along c": {"Ni": 0.062, "Rh1": 0.02, "Rh2": 0.021, "Pt": 0.038}, "spins along [110]": {"Ni": 0.04, "Rh1": 0.019, "Rh2": 0.023, "Pt": 0.04}}}, "ground_state": {"method": "r²SCAN", "program": "dft", "energy_above_hull_meV_per_atom": 28, "magnetic_order": "ferromagnetic"}, "notes_on_the_results": {"notes": ["Spin–orbit coupling is added to the collinear state by second variation. In r²SCAN the spin moments within atomic spheres are Ni 0.96, Rh1 0.33, Rh2 0.37, Pt 0.16 μB. The magnetic atoms are taken to be those of Ni.", "The easy axis is c. Spins at right angles to it, along [110], cost 1.13 meV per magnetic atom more, so K = 3.37 MJ/m³, to within about 0.15 from the k-points and how they are summed.", "In meV per magnetic atom, the energy along [110] less that along c is made of +1.11 from spin–orbit coupling in second variation with smearing, +0.02 from removing the smearing and +0.00 from the dipolar fields between the atoms (without a sample's shape). Half the change in each element's spin–orbit energy is Ni +0.12, Rh −0.25, Pt +1.00. That splits what two elements cause together equally between them, and would add up to the first part if second order were exact.", "Orbital moments are means over a site's atoms, projected on orthogonalised (Löwdin) atomic orbitals, in second variation, and positive where parallel to the atom's spin.", "The dipolar part is summed over the spin density of the run without spin–orbit coupling. It leaves out each atom's field on itself, taking an atom to be all the points that lie nearest to it.", "In its projected form, r²SCAN sees the spin density only along the direction that is being tested, so a tilt of the spins away from that direction has no exchange field.", "The finest k-mesh has 23,328 points. The directions' energies are summed on it by tetrahedra, which have no smearing but converge more slowly with the k-mesh. The density, the spin and orbital moments and the elements' shares have a Gaussian smearing of 0.1 eV. The PAW data and the cutoff, of 627 eV, are the defaults of the DFT code."]}, "run_times": {"this_property": ["r²SCAN single point (4 atoms, 864 k-points, spin-polarised): 19 s on 4 vCPUs (Intel Xeon).", "NumPy and SciPy, dipolar sum over the spin density: 2 s on 4 vCPUs (Intel Xeon).", "r²SCAN single point with force-theorem magnetic anisotropy, continued from the converged state, 2 runs (4 atoms, 864 k-points, spin-polarised): 2.8 min (6,912-point k-mesh for the non-self-consistent bands) and 6.9 min (23,328-point k-mesh for the non-self-consistent bands) on 4 vCPUs (Intel Xeon).", "Together these used 40 vCPU-minutes."]}}